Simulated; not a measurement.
{"material": "amorphous C₅₃B₄₇ at 2.710 g/cm³", "nominal_atomic_percent": {"B": 47.0, "C": 53.0}, "how_its_cells_were_made": "Learned potentials (NEPs) cooled 6 melts of about 100 atoms (starting temperature 3700 to 3900 K) at 8.1 to 34 K/ps, at the stated density. Of several coolings of each, the amorphous one of lowest energy was annealed by the learned potential PET-MAD. The amorphous ones were 6 from NEP89. VASP, in r²SCAN+rVV10 without spin, then relaxed each glass's atoms at 0 K. Springs hindered gas molecules from forming while it was hot. The density is an input. So fast a quench leaves far more dangling bonds than a real film has, and the composition may really crystallise or unmix.", "cell": "Number 3 of 6. One cell's values scatter about the glass's.", "atoms_in_the_cell": {"B": 46, "C": 52}, "structure": {"method": "A learned potential's quench, last relaxed in r²SCAN+rVV10 by our DFT code.", "cubic_cell_side_angstrom": 8.825, "positions_angstrom": {"B": [[0.92, 0.56, 8.53], [8.46, 0.35, 6.4], [0.31, 5.16, 6.98], [5.56, 8.11, 2.12], [2.19, 8.27, 7.79], [0.27, 3.75, 8.82], [4.48, 7.81, 7.11], [7.11, 3.0, 1.22], [4.66, 2.69, 8.5], [0.52, 6.75, 0.6], [1.3, 4.25, 4.81], [3.98, 3.92, 7.45], [1.54, 2.9, 1.19], [5.78, 2.39, 3.59], [6.37, 6.44, 3.74], [5.45, 6.26, 2.12], [6.56, 6.14, 7.4], [2.62, 6.65, 1.83], [3.48, 4.49, 2.89], [6.97, 0.56, 0.28], [6.07, 0.81, 5.29], [5.7, 4.1, 3.34], [4.35, 5.93, 0.87], [7.07, 8.07, 7.68], [3.3, 1.97, 7.74], [1.31, 2.15, 6.34], [8.07, 8.06, 2.02], [4.17, 5.94, 5.73], [2.2, 2.91, 3.05], [5.63, 0.3, 7.88], [6.76, 6.79, 0.16], [5.14, 4.35, 0.03], [1.95, 5.55, 6.86], [8.06, 2.73, 4.6], [3.76, 2.68, 5.23], [2.0, 4.5, 0.48], [8.37, 1.11, 3.36], [6.87, 1.75, 2.42], [6.99, 4.15, 7.07], [8.39, 8.45, 4.6], [4.16, 4.29, 4.53], [2.69, 0.45, 5.79], [1.59, 6.73, 4.59], [8.33, 6.17, 4.99], [6.14, 7.48, 5.33], [4.58, 7.11, 3.35]], "C": [[2.6, 6.58, 5.79], [7.94, 6.7, 1.2], [8.58, 7.74, 7.07], [4.11, 8.54, 2.7], [2.72, 3.8, 4.27], [4.62, 3.98, 5.98], [7.42, 7.31, 4.45], [3.12, 3.51, 1.67], [4.11, 5.51, 8.24], [6.56, 5.3, 2.75], [2.02, 0.43, 4.44], [5.38, 7.2, 0.77], [8.47, 3.72, 6.93], [7.24, 2.04, 8.74], [3.84, 5.93, 2.44], [4.76, 1.55, 4.45], [3.88, 0.84, 3.5], [0.5, 8.72, 2.78], [2.78, 4.87, 7.95], [1.11, 8.21, 4.11], [7.65, 1.01, 5.02], [0.65, 5.51, 4.1], [1.58, 1.32, 0.88], [6.62, 3.37, 4.7], [5.89, 1.78, 8.22], [4.88, 6.24, 7.16], [0.72, 3.38, 2.48], [6.82, 0.24, 1.85], [5.86, 8.52, 6.45], [4.59, 8.16, 8.77], [2.43, 1.26, 3.29], [8.17, 6.29, 6.61], [6.65, 4.78, 8.51], [3.4, 8.65, 0.46], [7.75, 4.35, 0.72], [7.86, 5.32, 1.91], [4.53, 3.15, 1.17], [0.46, 5.02, 2.54], [5.08, 6.63, 4.68], [2.88, 8.24, 1.78], [5.69, 2.97, 2.09], [0.44, 3.24, 5.64], [0.81, 7.77, 8.25], [1.8, 0.48, 2.12], [0.37, 1.38, 7.33], [1.42, 5.74, 1.42], [6.07, 3.8, 5.9], [2.66, 0.89, 8.67], [3.0, 7.95, 6.49], [2.86, 1.95, 6.3], [8.39, 2.57, 3.0], [8.49, 2.55, 7.96]]}}, "density": {"method": "It's an input.", "g_per_cm3": 2.71}, "pressure": {"method": "The static pressure at that density, in r²SCAN+rVV10 by our DFT code.", "known_error": "It was within 1.5 GPa of VASP's in 19 films. It depends on the quench, and isn't a prediction of a deposited film's stress.", "gpa": 3.1}, "thermal_conductivity": {"method": "Calculated by the harmonic theory of Allen and Feldman, in r²SCAN+rVV10 without spin, by our plane-wave PAW DFT code. That relaxed the cell's atoms again at its volume, to 0.003 eV/Å, and found its force constants by perturbation theory, at 500 eV and the k-point (¼, ¼, ¼). They were interpolated to 4×4×4 wavevectors. The long-ranged forces of the Born charges are left out in this cell, where the filled and empty levels at that k-point, which may be a defect's, lie within 0.5 eV, and the levels there are smeared by 0.05 eV. A mode's diffusivity sums its couplings to the others by the heat flux, and we gave that sum's delta function a Gaussian's standard deviation of 2.5 meV, which is four spacings of the lower half of the modes. The modes have Bose–Einstein statistics, and the structure is frozen at every temperature. Anharmonicity, the long free paths of sound waves, any electrons' heat and a film's interfaces are left out.", "known_error": "It failed its check, and can read far too low. For 17 films of silicon nitride, silicon and carbon at room temperature, it gave a median 0.7 of the measured value, and 0.4 to 1.0 for eight in ten. It told them apart no better than one constant does. Hydrogenated silicon came out at a third of the measured value, and a bulk diamond-like carbon at under a tenth. Three carbon films read 0.8 to 1.5 at room temperature, and 0.4 to 0.9 at 100 K.", "cautions": ["Some of these results are doubtful; see the notes after them."], "at_300_k_w_per_m_k": 1.93, "along_x_y_and_z_at_300_k_w_per_m_k": [2.13, 1.81, 1.85], "by_temperature_w_per_m_k": {"100 K": 0.485, "150 K": 0.905, "200 K": 1.31, "250 K": 1.65, "300 K": 1.93, "400 K": 2.32, "500 K": 2.57, "600 K": 2.72}, "notes_on_the_results": {"cautions": ["In this cell, halving or doubling the Gaussian changes the value at 300 K by 14%.", "In this cell, halving or doubling the Gaussian changes the value at 100 K by 42%."]}}, "run_times": ["r²SCAN+rVV10 relaxation, perturbation theory and Allen–Feldman sums in our DFT code (98 atoms): 251 s on 16 vCPUs (AMD EPYC)."]}